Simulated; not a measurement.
{"step": "CH2CC* + O* → CHCC* + OH*", "face": "W(110)", "about": "Part of a network of reactions for the thermal atomic layer deposition of W on itself. The slab was cut from the crystal at rev-vdW-DF2's lattice (a = 3.172 Å), and is 6.7 Å thick, with its lowest 50% of atoms held. In rev-vdW-DF2's tests of this slab with Cl, CO and an adatom, a finer k-mesh than the energies' moved an energy of adsorption by up to 0.04 eV (2.1%), a wider cell (where the site was the same) by 0.010 eV (0.5%), and more held layers by 0.02 eV (0.8%), where the percentages are of those energies' mean size.", "method": "Plane-wave PAW DFT in our DFT code. rev-vdW-DF2 made the structures and vibrations, from starts that learned potentials proposed, and r²SCAN+rVV10, optB88-vdW and RPBE are single points on those structures. optB88-vdW is close kin to rev-vdW-DF2, so their agreement shows little, and RPBE has no dispersion, so it binds large fragments too weakly. A star marks what is adsorbed. Each fragment is alone in its cell on a clean face, where a film that grows is crowded and rough. Energies are electronic, with no zero-point energy unless they say so. The slab is W64, with its lowest 32 atoms held, in a cell of 1.14 nm² by 22.5 Å, with a dipole correction. Its k-mesh is 3×3 for structures and 3×3 for energies, which are extrapolated from a Gaussian smearing of 0.2 eV. Each energy had a search for lower electronic states. rev-vdW-DF2's also tested for a magnet, and the other methods have spin only where it found one. Wavenumbers are with the slab held still, so by the reduced mass the stretch of a bond to one of its atoms is too low, by up to about half where that atom is much the lighter. Reactants and products are each at their lowest found, and apart, from runs that aren't among those timed here. Atoms count as bonded within 1.22 times the sum of their covalent radii plus 0.1 Å, and hollows of different stacking aren't told apart.", "search": "The learned potential PET-MAD began 18 scans and 40 guesses with the bonds half made, and refined the lowest, which it also tried at 24 other places. Another learned potential climbed from 32 copies of the lowest tops. DFT tried 4 of the lowest paths, and a lower one may exist. Moves between sites and conformers are taken to be faster than the step. One calculator jumped between all these structures, which is the likely cause of any warning on its trajectory's energy.", "known_errors": ["Against 15 barriers of small molecules on Ru, Rh, Ir and NiAl, derived from measurements (three are those of functionals that match molecular beams, one of them RPBE), the mean absolute error was 0.41 eV (46% of the mean size) in rev-vdW-DF2, 0.50 (55%) in r²SCAN+rVV10, 0.35 (39%) in optB88-vdW and 0.16 (18%) in RPBE. On average rev-vdW-DF2 put the 7 from the gas 0.56 eV (77%) too low, the 5 splittings on the surface 0.29 eV (31%) too low and the 3 recombinations 0.28 eV (22%) too high. In rev-vdW-DF2, 29 differences between them of over 0.2 eV (0.87 on average) were 58% off, and 86% had the right sign. So rev-vdW-DF2 missed our pass mark (0.2 eV and 25%, with differences under 50% off and 85% right in sign). RPBE met it. Trends between faces are barely tested. No measured case had a halogen, a precursor or a large ligand, or was on Mo or a silicide.", "A random 162 steps were searched again on PET-MAD alone, about three times as hard and from another seed. In rev-vdW-DF2 its top was over 0.1 eV lower (about 14% of a typical barrier) in 24, and that much higher in 11. Only 10 of the lower ones were converged saddles that lead to the products, and those were at most 0.5 eV lower.", "As a test of the program alone, VASP made r²SCAN+rVV10 single points on the same structures for 1099 steps of smaller fragments without spin. Its barriers differed from our DFT code's by a mean 0.004 eV (0.6% of their mean size), and by at most 0.03."], "outcome": "The top is a saddle that was converged on DFT's forces, with a negative curvature along its mode. DFT relaxations from its two sides gave the structures before and after it. Those could stop at 0.05 eV/Å, so either may be a shelf and no true minimum.", "top_above_the_reactants_eV": {"rev-vdW-DF2": 1.7, "r²SCAN+rVV10": 1.8, "optB88-vdW": 1.76, "RPBE": 1.83, "range": "0.13 eV, 7% of their mean size (0.10 eV without RPBE)"}, "reaction_energy_eV": {"rev-vdW-DF2": 0.99, "r²SCAN+rVV10": 0.93, "optB88-vdW": 1.09, "RPBE": 1.14, "range": "0.21 eV, 20% of their mean size (0.16 eV without RPBE)", "signs": "agree"}, "rates": {"about": "By transition-state theory, at kT/h over the highest in free energy of the top and the two sides, with no tunnelling, diffusion or count of equivalent paths. Where two fragments meet, a constant is per site, and is to be multiplied by both coverages. The adsorbate's atoms vibrate harmonically on a rigid slab, with imaginary modes and those under 50 cm⁻¹ raised to that, which understates the entropy of what is loosely bound.", "°C": [200, 300, 400], "forward": {"rev-vdW-DF2_zero_point_change_to_the_top_eV": -0.13, "rev-vdW-DF2_prefactor_over_the_top_at_300_°C_per_s": "5.0e+12", "log10_rate_constant_per_s": {"rev-vdW-DF2": [-4.1, -1.2, 0.9], "r²SCAN+rVV10": [-5.1, -2.0, 0.2], "optB88-vdW": [-4.7, -1.6, 0.5], "RPBE": [-5.5, -2.3, 0.0], "range": [1.4, 1.1, 0.9], "range_without_RPBE": [1.0, 0.8, 0.7]}}, "backward": {"rev-vdW-DF2_zero_point_change_to_the_top_eV": -0.1, "rev-vdW-DF2_prefactor_over_the_top_at_300_°C_per_s": "5.8e+12", "log10_rate_constant_per_s": {"rev-vdW-DF2": [6.2, 7.3, 8.1], "r²SCAN+rVV10": [4.5, 6.0, 7.0], "optB88-vdW": [6.7, 7.7, 8.5], "RPBE": [6.4, 7.5, 8.3], "range": [2.2, 1.7, 1.5], "range_without_RPBE": [2.2, 1.7, 1.5]}}}, "in_rev-vdW-DF2": {"apart": {"CH2CC*": "C to 3 W (×2); C to 1 W", "O*": "O to 3 W", "CHCC*": "C to 3 W (×3)", "OH*": "O to 3 W"}, "along_the_path": {"before": {"eV_against_the_top_on_the_structures_mesh": -1.42, "parting_C3–H5_Å": 1.1, "forming_H5–O6_Å": 2.36, "bonded": "C to 3 W; C to 2 W (×2); O to 3 W"}, "top": {"eV_against_the_top_on_the_structures_mesh": 0.0, "parting_C3–H5_Å": 1.63, "forming_H5–O6_Å": 1.17, "bonded": "C to 3 W; C to 2 W (×2); H to 1 W; O to 3 W"}, "after": {"eV_against_the_top_on_the_structures_mesh": -0.36, "parting_C3–H5_Å": 2.89, "forming_H5–O6_Å": 0.98, "bonded": "C to 3 W; C to 2 W (×2); O to 3 W"}}, "at_the_top": {"bonds_to_the_slab_Å": {"C1–W(s)": [2.04, 2.29, 2.32], "C2–W(s)": [2.23, 2.24], "C3–W(s)": [2.26, 2.36], "H5–W(s)": [2.06], "O6–W(s)": [2.14, 2.17, 2.22]}, "own_bonds_Å": {"C1–C2": 1.36, "C2–C3": 1.41, "C3–H4": 1.1, "H5–O6": 1.17}, "bader_charge_e": -2.29, "bader_charges_e": {"C1": -0.72, "C2": -0.46, "C3": -0.47, "H4": 0.06, "H5": 0.45, "O6": -1.15}, "work_function_eV": {"clean": 5.02, "with_it": 4.85}, "d_band_centre_of_the_bonded_atoms_when_clean_eV": 0.0, "largest_move_of_a_slab_atom_Å": 0.1, "wavenumbers_cm-1": "1227i 275 276 299 319 332 407 460 511 534 549 739 979 1059 1108 1459 1538 2999", "structure_Å": "C1 0.00 0.00 1.43; C2 -0.02 -1.33 1.73; C3 -0.84 -2.47 1.90; H4 -1.58 -2.51 2.70; H5 0.13 -3.78 1.94; O6 0.83 -4.56 1.42; W(s) -1.50 -1.13 0.07; W(s) 0.41 1.47 0.07; W(s) 1.39 -1.15 0.02; W(s) -0.56 -3.68 0.01; W(s) 0.42 -6.28 0.08; W(s) 2.27 -3.73 0.07"}}, "run_times": ["a search for a fragment's poses with the learned potential PET-MAD (69 atoms): 283 s on 16 vCPUs (Intel Xeon).", "a search for a step's saddles with the learned potential PET-MAD (70 atoms): 750 s on 16 vCPUs (AMD EPYC).", "rev-vdW-DF2 search for a saddle and its ends in our DFT code, with the learned potential PET-MAD choosing the steps, 2 runs (70 atoms): 640 to 2,037 s each on 16 vCPUs (AMD EPYC, Intel Xeon).", "rev-vdW-DF2 relaxation of a slab in our DFT code (64 atoms): 78 s on 16 vCPUs (Intel Xeon).", "rev-vdW-DF2 single point on a slab in our DFT code, with a search for lower electronic states, 3 runs (64 to 70 atoms): 35 to 892 s each on 16 vCPUs (AMD EPYC, Intel Xeon).", "r²SCAN+rVV10 single point on a slab in our DFT code, with a search for lower electronic states, 2 runs (64 to 70 atoms): 170 to 196 s each on 16 vCPUs (Intel Xeon).", "optB88-vdW single point on a slab in our DFT code, with a search for lower electronic states, 2 runs (64 to 70 atoms): 39 to 75 s each on 16 vCPUs (AMD EPYC).", "RPBE single point on a slab in our DFT code, with a search for lower electronic states, 2 runs (64 to 70 atoms): 36 to 47 s each on 16 vCPUs (AMD EPYC).", "searches for saddles and their ends with a learned potential, and not DFT (70 atoms): 16 s on one shared H100.", "rev-vdW-DF2 force constants of an adsorbate by finite differences in our DFT code (70 atoms): 1,382 s on 16 vCPUs (Intel Xeon)."]}